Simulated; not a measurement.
{"formula": "Na5CoO4", "space_group": "Pbca", "property": "magnetic ground state among collinear orders", "method": {"name": "r²SCAN+U (U = 2.3 eV on Co)", "program": "dft", "known_error": "On oxides and halides with a U in our tests, it told rightly whether a magnet has a net moment or is an antiferromagnet in 158 of 184, missed measured ordered moments by 0.3 μB on average, and gave an order to 10 of 11 that really have none. Its competing phases and elements may have used any of our builds. Put on one zero, their energies agreed within 0.13 meV per atom in nine of ten, but about one magnetic run in fifty ended in another state."}, "notes": ["The moments are spins alone, and a site's is that within a sphere whose radius is about 0.4 of its atom's shortest bond.", "A label such as O1 counts that element's sites, in the structure's order.", "In our tests on oxides, the gap in r²SCAN with a U missed measured ones by 0.5 eV on average, and was about as often too wide as too narrow."], "caution": "Some of these results are doubtful; see the notes after them.", "values": {"magnetic_order": "antiferromagnetic", "kind_of_order_is_decided_in_this_method": true, "net_moment_μB_per_formula_unit": 0.0, "site_moments_μB": {"Co": [2.77, -2.77], "O1": [0.21, -0.21], "O2": [0.22, -0.22], "O3": [0.2, -0.2], "O4": [0.19, -0.19]}, "list_of_orders": [{"order": "the ground state's order (spins opposed in all of the Co–Co pairs at 4.90 Å, all at 5.23 Å and none at 5.47 Å)", "energy_meV_per_magnetic_atom": -3.3}, {"order": "spins opposed in none of the Co–Co pairs at 4.90 Å, all at 5.23 Å and none at 5.47 Å", "energy_meV_per_magnetic_atom": -3.1}, {"order": "spins opposed in half of the Co–Co pairs at 4.90 Å, all at 5.23 Å and half at 5.47 Å", "energy_meV_per_magnetic_atom": -2.9}, {"order": "spins opposed in all of the Co–Co pairs at 4.90 Å, all at 5.23 Å and all at 5.47 Å", "energy_meV_per_magnetic_atom": -2.7}, {"order": "parallel spins", "energy_meV_per_magnetic_atom": 0}]}, "structure": {"cell": {"a": 5.924, "b": 17.776, "c": 10.278}, "sites": [["Na", "8c", 0.0799, 0.1402, 0.1998], ["Na", "8c", 0.0765, 0.065, 0.9374], ["Na", "8c", 0.0833, 0.5017, 0.1603], ["Na", "8c", 0.1046, 0.6714, 0.8267], ["Na", "8c", 0.1034, 0.7478, 0.5785], ["Co", "8c", 0.1738, 0.1229, 0.4597], ["O", "8c", 0.1404, 0.6206, 0.0432], ["O", "8c", 0.1892, 0.5469, 0.3651], ["O", "8c", 0.2347, 0.7115, 0.3707], ["O", "8c", 0.2431, 0.6244, 0.6373]], "relaxed_in": "r²SCAN+U (U = 2.3 eV on Co)", "starting_structure": "a measured one from the Crystallography Open Database"}, "ground_state": {"method": "r²SCAN+U", "program": "dft", "energy_above_hull_meV_per_atom": 1}, "notes_on_the_results": {"notes": ["By their coarse meshes of k-points, the list's energies can be several meV off.", "Spins are opposed in all of the Co–Co pairs at 4.90 Å and in all at 5.23 Å.", "This is the lowest state found from 30 collinear starts. The list's distances and energies, per Co, are from rougher runs with fewer k-points, on the structure relaxed from parallel spins. With the full k-points, and relaxed only where that promised a gain, this state lies 3.2 meV per Co below parallel spins. Relaxing this order promised next to no gain, so its structure is the one to which the parallel start relaxed. The list leaves out further states, from −2.7 up.", "The electrons with a U may settle in several states, and this is the lowest that a search found in this cell."]}}